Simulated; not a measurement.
{"formula": "Ba2PdH6", "space_group": "Cmce", "property": "electric field gradients and quadrupole couplings", "method": {"name": "r²SCAN", "program": "dft", "known_error": "In our tests on 74 crystals, 83 quadrupole couplings of various elements lay typically 10% from the measured ones, and within 25% four times in five, though small ones can be far off."}, "notes": ["The gradients are for atoms at rest. Vzz is the tensor's principal value of largest size. A coupling is the size of eQVzz/h, for the isotope's tabulated quadrupole moment Q (Stone, IAEA, INDC(NDS)-0833, 2021). A site's number counts its element's sites in the structure's order.", "Our tests had no ²H.", "The remaining notes are on the crystal's structure and ground state.", "The gap in r²SCAN is typically 20 to 30% too narrow, by our tests."], "structure": {"cell": {"a": 14.698, "b": 5.941, "c": 5.941}, "sites": [["Ba", "8d", 0.3573, 0, 0], ["Pd", "4a", 0, 0, 0], ["H", "8d", 0.1127, 0, 0], ["H", "8e", 0.25, 0.2497, 0.25], ["H", "8f", 0, 0.199, 0.801]], "relaxed_in": "r²SCAN", "starting_structure": "a guess, made by putting other elements into another crystal's structure, and relaxing or resizing it with learned potentials"}, "values": {"sites": {"Ba": {"Vzz_1e21_V_per_m2": 0.82, "asymmetry": 0.17, "Vzz_axis": "along a", "isotope": "137Ba", "quadrupole_coupling_size_MHz": 4.69, "highest_NQR_line_MHz": 2.35}, "Pd": {"Vzz_1e21_V_per_m2": null}, "H1": {"Vzz_1e21_V_per_m2": 0.89, "asymmetry": 0.05, "isotope": "2H", "quadrupole_coupling_size_MHz": 0.062, "highest_NQR_line_MHz": 0.047}, "H2": {"Vzz_1e21_V_per_m2": 0.036, "asymmetry": 0.0, "isotope": "2H", "quadrupole_coupling_size_MHz": 0.0025, "highest_NQR_line_MHz": 0.0019}, "H3": {"Vzz_1e21_V_per_m2": 0.75, "asymmetry": 0.07, "isotope": "2H", "quadrupole_coupling_size_MHz": 0.052, "highest_NQR_line_MHz": 0.04}}}, "ground_state": {"method": "r²SCAN", "program": "dft", "energy_above_hull_meV_per_atom": 0, "magnetic_order": "none"}, "notes_on_the_results": {"notes": ["In 10²¹ V/m², Vzz comes out as +15.2 (asymmetry 0.22) at Pd. That isn't given as a value, since it's what is left of large parts that cancel, on which our codes have disagreed."]}, "run_times": {"this_property": ["r²SCAN single point with electric field gradients (18 atoms, 160 k-points): 24 s on 4 vCPUs (Intel Xeon)."]}}